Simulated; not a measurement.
{"defect": "a vacancy of O", "passivant": "H", "place": "2.7 Å into the amorphous HfO₂ from interface 1, amorphous HfO₂ under amorphous SiO₂", "stack": "amorphous HfO₂ on amorphous SiO₂", "series": ["the passivants of one O vacancy (at O80, a vacancy of O) in a stack of amorphous HfO₂ on amorphous SiO₂, by the passivant", "H at the O vacancy of amorphous HfO₂ in a stack of amorphous HfO₂ on amorphous SiO₂, by its depth at interface 1, amorphous HfO₂ under amorphous SiO₂"], "model": "The clean cell has 225 atoms and is 11.0 × 11.0 Å in the plane. It repeats 12 Å of amorphous HfO₂ and 12 Å of amorphous SiO₂, with no vacuum. The periodic stack has 12 Å of amorphous HfO₂ and 12 Å of amorphous SiO₂, with two abrupt interfaces and no hydrogen. Both glasses were melted and quenched together, with walls to keep their cations from mixing, on the learned potential NEP89, and then annealed on the learned potential PET-MAD, while a restraint kept the layers from polarising along the normal. This one was chosen from 12 that r²SCAN relaxed, by their energies, gaps, built-in fields and odd coordinations. r²SCAN aged it by keeping whichever of 441 local disturbances lowered it, and relaxed its atoms and its period at a fixed area. It is one model of many possible local structures.", "method": "Plane-wave PAW DFT in our DFT code, with waves that fade out about a cutoff of 510 eV and end at 561, the one k-point (¼, ¼, ¼) and 0.01 eV of Gaussian smearing. The meta-GGA r²SCAN and the screened hybrid HSE06 each relaxed all the atoms, at a fixed lattice. The learned potential PET-MAD, which knows no charge, relaxed 64 starts of the bare defect and 46 with the passivant, and proposed their forms. Rough neutral single points, and then the relaxed states' orbitals, suggested which charges could be stable with the Fermi level between about -0.2 and 5.8 eV on HSE06's scale below. No charge past ±4 was tried, nor past ±2 in a cell that differs from the clean one only by an O atom or an added H. r²SCAN relaxed the likeliest forms, and any that were built by rule, with the charge +2, +1, 0 or −1 when bare and +3, +2, +1, 0 or −1 with the passivant. In each charge that the bare defect or the passivated one held, it also relaxed any new form among the lowest two that another learned potential found from those forms and 32 or more distortions. For the bare and the passivated defect that search had two rounds, whose starts and forms are counted together, repeats included. The second had more and other distortions, and handed up to twice as many forms to r²SCAN. HSE06 relaxed the lowest of them, and further starts. Each charge's lowest state was then solved again with a free spin and a search for lower electronic states. A charge counts only if it stays at the defect, and its periodic images are removed by this study's own solution of Komsa and Pasquarello's model for layered dielectrics. The single points are only of the charges that HSE06 holds. So small a cell can't show a shallow level. A layer's band edges are calculated apart, in the same functional on a k-mesh, and lined up by the potential at its inner atoms. They are the bulk material's, and lack a thin layer's confinement, though a monolayer's are those of the lone sheet. A crystal's have r²SCAN's shift from spin–orbit coupling, which nothing else has, and a glass's lie in the tails of its bands. No energy has vibrations or temperature.", "known_errors": "Against 10 measured activation energies of H₂'s reaction with dangling bonds and of the H's loss, with zero-point terms, HSE06 was 0.35 eV off on average (16% of their size). That missed our marks, but beat predicting no change between like cases. The others' mean misses were: HISS 0.36 eV (17%), r²SCAN 0.39 eV (18%). At the Si and Ge of a channel, its barriers counted from H₂ in the gas were on average 0.33 eV too low (21%), and its energies to free an H atom 0.48 eV too high (18%). Some of the measured barriers count from H₂ dissolved in the oxide, which could move that first error by 0.1 eV (6%) either way. Those are all in Si, SiGe, SiC or SiO₂, and no other material's, passivant's or step's energy was checked. r²SCAN's anharmonic X–H stretches were on average 2.6% from 12 measured ones, some of them on free surfaces. That failed our check, as it did no better between like cases than predicting no change. Against 10 measured levels of dangling bonds at Si and SiC under SiO₂, HSE06 was 0.58 eV off on average (28% of the gap). That failed our check, as it did no better between like cases than predicting no change. On Si its +1/0 levels were on average 0.31 eV too low (28%), and its 0/−1 levels 0.13 eV too high (12%). On SiC those of a C adatom over a second-layer C, which may not be the measured centre, were 2.01 eV too high (62%). Against 46 measured levels of main-group defects in bulk crystals, placed in the middle of such stacks' channels, HSE06 gave a value for 43, and was 0.13 eV off on average (7% of the gap). That missed our marks, but beat predicting no change between like cases. Against 24 measured levels of transition metals placed likewise, HSE06 was 0.18 eV off on average (13% of the gap). That passed our check. Against 9 measured levels in insulators, which are less surely assigned, HSE06 gave a value for 7, and was 0.54 eV off on average (8% of the insulator's calculated gap), mostly too low. That missed our marks, but beat predicting no change between like cases. Against 36 measured valence offsets at insulators, HSE06 was 0.73 eV off on average (36% of their size), mostly too low. That missed our marks, but beat predicting no change between like cases. HSE06's isotropic hyperfine couplings were a median of 22% from 9 measured ones. That missed our marks, but beat predicting no change between like cases. This stack's HSE06 barrier for holes from amorphous HfO₂ into amorphous SiO₂, as a mean over its interfaces, is 0.37 eV (36%) under the median of 2 laboratories' measurements. A 4×4 k-mesh moved r²SCAN's formation energies of seven defects by up to 0.03 eV (about 1%) in a stack on Si that is 12 Å wide, and a Si vacancy's by 0.18 eV (about 5%) in one of 11 Å. The search for forms had one round unless the method says two, and it can miss a lower one, above all in a glass. After one round, a harder search put some charge over 0.1 eV lower in r²SCAN in 18 of 70 random defects, by 0.55 eV on average (19% of those formation energies) and up to 1.3. After two, a third round did so in 8 of 50 others, by 0.47 eV on average (23% of those formation energies) and up to 1.0. A state with fewer than two unpaired electrons had our DFT code's light search for lower electronic states, and its standard one lowered none of 180 such states. In 139 defects, VASP's r²SCAN levels on the same structures differed by 0.02 eV on average (0.8% of the first layer's HSE06 gap). In 73 cases drawn at random, a wider search from another seed found a passivated form over 0.1 eV lower in r²SCAN for 21, by up to 3.44 eV (74% of its binding energy). In 69 cases, VASP's r²SCAN binding energy on the same structures differed by 0.03 eV on average (0.5%).", "notes": ["In HSE06's charge +3 the passivant has left the vacancy's neighbours, and bonds only to O79. That charge's energies and levels are those of the open vacancy with the passivant beside it.", "In HSE06's charge +2 the passivant has left the vacancy's neighbours, and bonds only to O210. That charge's energies and levels are those of the open vacancy with the passivant beside it.", "The lone interstitial: In HSE06's charge +1 it brings the new bond O119–H226. In HSE06's charge −1 it brings the new bonds Hf1–H226, Hf23–H226 and Hf33–H226.", "Bare: In HSE06's charge +2 the stack has rebonded well beyond the defect, and an atom over 5 Å away has moved by over 1 Å. Its energy and levels include that rearrangement.", "Bare: No vacancy was annealed. An ionic glass can close up around an ionised one, so charge +2 may reach lower forms, which would raise its levels. In two bulk cells of amorphous IGZO, anneals gained 0.5 to 0.9 eV, though much of that may have been the glass's own ageing.", "Bare: A level within about 1 eV of an edge of amorphous HfO₂ may be that of a carrier which the glass traps by itself, beside the defect.", "With the passivant: In r²SCAN charge +3 lies 0.83 eV lower, by its relaxation alone, once the defect has moved to a site nearby, which isn't counted here.", "With the passivant: In HSE06 these atoms have left their sites in the clean stack, by up to 1.8 Å: in charge −1, O191. The energies and levels of such a charge include that rearrangement.", "With the passivant: A level within about 1 eV of an edge of amorphous HfO₂ may be that of a carrier which the glass traps by itself, beside the defect.", "Bare: In HSE06's charge +2 and +1 the atoms that have moved or rebonded reach nearly or right across the cell, so that form may need its own periodic images. "], "conventions": "Edges, levels and orbitals count from each functional's own valence edge of amorphous HfO₂, where that layer comes nearest to the bare defect, though a lone interstitial inside that layer counts from the edge at its own place. A built-in field makes that edge vary with depth, which moves any energy that changes the charge. A binding energy is what it takes to remove the passivant, and a reaction energy is negative where passivation gives energy off. An energy at an edge or at mid-gap has the Fermi level there in amorphous HfO₂, and each defect in its lowest held charge. Atoms keep their numbers in the clean stack, added ones follow those, and z runs across the layers. Each near atom is at its periodic image nearest the defect, so a bond may cross the cell's edge. An IAO charge is an atom's charge in our DFT code's intrinsic atomic orbitals.", "band_edges_eV": {"HSE06": {"amorphous HfO₂": {"valence": 0.0, "conduction": 5.55}, "amorphous SiO₂": {"valence": -0.79, "conduction": 6.68}}, "HISS": {"amorphous HfO₂": {"valence": 0.0, "conduction": 6.36}, "amorphous SiO₂": {"valence": -0.89, "conduction": 7.65}}, "TASK": {"amorphous HfO₂": {"valence": 0.0, "conduction": 5.32}, "amorphous SiO₂": {"valence": -0.8, "conduction": 7.69}}, "r²SCAN": {"amorphous HfO₂": {"valence": 0.0, "conduction": 4.44}, "amorphous SiO₂": {"valence": -0.71, "conduction": 5.66}}}, "binding_energy_eV": {"against a free H atom": {"with both in charge +1": {"HSE06": 3.54, "HISS": 3.66, "r²SCAN": 3.63}, "with both in charge 0": {"HSE06": 2.82, "HISS": 2.92, "r²SCAN": 2.99}, "at the valence edge": {"HSE06": 4.93, "HISS": 5.51, "r²SCAN": 4.19}, "at mid-gap": {"HSE06": 2.24, "HISS": 2.33, "r²SCAN": 2.56}, "at the conduction edge": {"HSE06": 4.03, "HISS": 4.22, "r²SCAN": 3.87}}, "against interstitial H, as found at one place 3.8 Å into the amorphous HfO₂": {"at the valence edge, where HSE06 gives that the charge +1": {"HSE06": -0.9, "r²SCAN": -0.89}, "at mid-gap, where HSE06 gives that the charge +1": {"HSE06": -0.8}, "at the conduction edge, where HSE06 gives that the charge −1": {"HSE06": 0.54, "r²SCAN": 0.58}}}, "reaction_energy_at_mid-gap_eV": {"exchanging atoms with H₂ molecules": {"HISS": -0.07}}, "effect on the gap of amorphous HfO₂": {"bare, it has a deep level in the gap; with the passivant, it has a deep level in the gap, but in charge +3 the passivant has left the vacancy": ["HSE06", "HISS", "TASK", "r²SCAN"]}, "lowest_held_charges_as_the_Fermi_level_rises_through_that_gap": {"bare": {"HSE06": ["+2", "+1", "0"], "HISS": ["+2", "+1", "0"], "TASK": ["+2", "+1", "0"], "r²SCAN": ["+2", "+1", "0"]}, "passivated": {"HSE06": ["+3", "+1", "−1"], "HISS": ["+3", "+1", "−1"], "TASK": ["+3", "+1", "0", "−1"], "r²SCAN": ["+3", "+1", "−1"]}}, "charge_transition_levels_eV": {"bare": {"+2/+1": {"HSE06": 4.07, "HISS": 4.66, "TASK": 3.67, "r²SCAN": 3.29}, "+1/0": {"HSE06": 4.37, "HISS": 5.06, "TASK": 3.73, "r²SCAN": 3.61}}, "passivated": {"+3/+2, which are never the lowest together in HSE06": {"HSE06": 3.91, "HISS": 4.48, "TASK": 3.48, "r²SCAN": 3.17}, "+3/+1": {"HSE06": 2.73, "HISS": 3.26, "TASK": 2.07, "r²SCAN": 1.92}, "+2/+1, which are never the lowest together in HSE06": {"HSE06": 1.55, "HISS": 2.03, "TASK": 0.66, "r²SCAN": 0.68}, "+1/0, which are never the lowest together in HSE06": {"HSE06": 5.1, "HISS": 5.8, "TASK": 4.29, "r²SCAN": 4.25}, "+1/−1": {"HSE06": 4.72, "HISS": 5.43, "TASK": 4.37, "r²SCAN": 3.91}, "0/−1, which are never the lowest together in HSE06": {"HSE06": 4.34, "HISS": 5.06, "TASK": 4.46, "r²SCAN": 3.57}}}, "agreement_of_the_functionals": {"spread_of_the_binding_energy_at_mid-gap": "0.32 eV, or 14% of HSE06's binding energy", "all_give_the_reaction_with_the_elements_one_sign": false}, "bare_at_mid-gap_in_HSE06": [{"charge": "+2", "net_spin_moment_mu_B": 0, "atoms": [{"atom": "Hf3", "bonds_angstrom": {"O78": 1.948, "O79": 2.04, "O120": 2.052, "O109": 2.082, "O114": 2.196, "O97": 2.702}, "iao_charge": 1.53, "iao_charge_in_the_clean_stack": 1.56}, {"atom": "Hf24", "bonds_angstrom": {"O72": 1.903, "O195": 2.002, "O222": 2.009, "O162": 2.097, "O191": 2.144}, "iao_charge": 1.62, "iao_charge_in_the_clean_stack": 1.61}, {"atom": "Hf6", "bonds_angstrom": {"O107": 2.008, "O171": 2.011, "O119": 2.055, "O98": 2.121, "O79": 2.158, "O191": 2.319}, "iao_charge": 1.58, "iao_charge_in_the_clean_stack": 1.6}, {"atom": "Hf1", "bonds_angstrom": {"O210": 1.917, "O224": 2.027, "O215": 2.038, "O47": 2.053, "O161": 2.28, "O77": 2.319}, "iao_charge": 1.57, "iao_charge_in_the_clean_stack": 1.58}, {"atom": "O43", "bonds_angstrom": {"Hf19": 2.079, "Hf14": 2.103, "Hf35": 2.147}, "bond_angles_degrees": [92.4, 96.5, 151.7], "iao_charge": -0.79, "iao_charge_in_the_clean_stack": -0.81}, {"atom": "O79", "bonds_angstrom": {"Hf3": 2.04, "Hf35": 2.135, "Hf6": 2.158}, "bond_angles_degrees": [95.1, 115.8, 124.6], "iao_charge": -0.77, "iao_charge_in_the_clean_stack": -0.74}, {"atom": "O77", "bonds_angstrom": {"Hf23": 1.974, "Hf33": 2.078, "Hf1": 2.319}, "bond_angles_degrees": [87.4, 95.1, 168.2], "iao_charge": -0.75, "iao_charge_in_the_clean_stack": -0.76}, {"atom": "Hf10", "bonds_angstrom": {"O215": 1.926, "O179": 1.93, "O177": 1.974, "O91": 2.003, "O220": 2.45}, "iao_charge": 1.57, "iao_charge_in_the_clean_stack": 1.6}], "distances_across_the_defect_angstrom": {"Hf3–Hf6": 3.72, "Hf24–Hf6": 3.85, "Hf3–Hf24": 4.4}, "new_bonds_angstrom": {"Hf1–O77": 2.32, "Hf1–O161": 2.28, "Hf3–O97": 2.7, "Hf6–O79": 2.16, "Hf22–O216": 2.67, "Hf23–O58": 2.49}, "broken_bonds_angstrom": {"Hf1–O43": 3.25, "Hf1–O79": 3.95, "Hf6–O77": 3.47, "Hf10–O195": 3.07, "Hf31–O89": 2.85}, "largest_move_of_a_host_atom_angstrom": {"within 5 Å": 0.94, "beyond": 1.08}, "localised_orbitals": [{"eV": 5.14, "spin": "both", "filling": 0.0, "share_on_the_near_atoms": 0.52, "largest_shares": {"Hf3": 0.19, "Hf2": 0.05, "Hf6": 0.04, "Hf24": 0.04}}], "included_correction_for_periodic_images_eV": 0.08}], "passivated_in_HSE06": [{"charge": "+3", "net_spin_moment_mu_B": 0, "atoms": [{"atom": "H226", "bonds_angstrom": {"O79": 0.998}, "iao_charge": 0.38}, {"atom": "Hf1", "bonds_angstrom": {"O210": 1.952, "O215": 2.005, "O224": 2.018, "O47": 2.041, "O161": 2.325, "O77": 2.335}, "iao_charge": 1.58, "iao_charge_in_the_clean_stack": 1.58}, {"atom": "O43", "bonds_angstrom": {"Hf14": 2.098, "Hf19": 2.113, "Hf35": 2.152}, "bond_angles_degrees": [93.8, 95.2, 150.5], "iao_charge": -0.8, "iao_charge_in_the_clean_stack": -0.81}, {"atom": "O79", "bonds_angstrom": {"H226": 0.998, "Hf3": 2.274, "Hf6": 2.333, "Hf35": 2.343}, "bond_angles_degrees": [88.8, 101.4, 107.6, 116.1, 119.8, 120.5], "iao_charge": -0.79, "iao_charge_in_the_clean_stack": -0.74}, {"atom": "Hf6", "bonds_angstrom": {"O171": 1.982, "O107": 1.996, "O119": 2.008, "O98": 2.099, "O79": 2.333, "O191": 2.345}, "iao_charge": 1.58, "iao_charge_in_the_clean_stack": 1.6}, {"atom": "O77", "bonds_angstrom": {"Hf23": 1.974, "Hf33": 2.057, "Hf1": 2.335}, "bond_angles_degrees": [87.9, 95.2, 167.2], "iao_charge": -0.75, "iao_charge_in_the_clean_stack": -0.76}], "new_bonds_angstrom": {"Hf1–O77": 2.34, "Hf1–O161": 2.32, "Hf3–O64": 2.71, "Hf3–O97": 2.28, "Hf6–O79": 2.33, "Hf22–O216": 2.47, "Hf23–O58": 2.46, "O79–H226": 1.0}, "broken_bonds_angstrom": {"Hf1–O43": 3.22, "Hf1–O79": 3.72, "Hf6–O77": 3.52}, "largest_move_of_a_host_atom_angstrom": {"within 5 Å": 1.0, "beyond": 0.89}, "included_correction_for_periodic_images_eV": 0.17}, {"charge": "+2", "net_spin_moment_mu_B": 1, "atoms": [{"atom": "H226", "bonds_angstrom": {"O210": 0.98}, "iao_charge": 0.4}, {"atom": "Hf24", "bonds_angstrom": {"O72": 1.933, "O222": 1.995, "O162": 2.112, "O195": 2.136, "O191": 2.158}, "iao_charge": 1.48, "iao_charge_in_the_clean_stack": 1.61}, {"atom": "Hf3", "bonds_angstrom": {"O78": 1.959, "O120": 2.045, "O79": 2.06, "O109": 2.1, "O114": 2.284}, "iao_charge": 1.39, "iao_charge_in_the_clean_stack": 1.56}, {"atom": "Hf1", "bonds_angstrom": {"O224": 1.983, "O215": 1.983, "O47": 2.034, "O210": 2.087, "O77": 2.201, "O161": 2.349}, "iao_charge": 1.61, "iao_charge_in_the_clean_stack": 1.58}, {"atom": "O43", "bonds_angstrom": {"Hf19": 2.093, "Hf14": 2.099, "Hf35": 2.219}, "bond_angles_degrees": [91.1, 95.3, 154.4], "iao_charge": -0.81, "iao_charge_in_the_clean_stack": -0.81}, {"atom": "O79", "bonds_angstrom": {"Hf3": 2.06, "Hf35": 2.112, "Hf6": 2.149}, "bond_angles_degrees": [97.3, 111.5, 121.4], "iao_charge": -0.78, "iao_charge_in_the_clean_stack": -0.74}, {"atom": "Hf6", "bonds_angstrom": {"O107": 2.027, "O171": 2.035, "O119": 2.076, "O98": 2.109, "O79": 2.149, "O191": 2.291}, "iao_charge": 1.51, "iao_charge_in_the_clean_stack": 1.6}, {"atom": "O77", "bonds_angstrom": {"Hf23": 2.006, "Hf33": 2.097, "Hf1": 2.201}, "bond_angles_degrees": [89.7, 97.0, 164.9], "iao_charge": -0.75, "iao_charge_in_the_clean_stack": -0.76}], "new_bonds_angstrom": {"Hf1–O77": 2.2, "Hf1–O161": 2.35, "Hf6–O79": 2.15, "Hf22–O216": 2.63, "Hf23–O58": 2.47, "O210–H226": 0.98}, "broken_bonds_angstrom": {"Hf1–O43": 3.12, "Hf1–O79": 3.75, "Hf6–O77": 3.58}, "largest_move_of_a_host_atom_angstrom": {"within 5 Å": 0.98, "beyond": 0.49}, "hirshfeld_spins": {"Hf24": 0.28, "Hf3": 0.26, "Hf6": 0.09, "Hf20": 0.06}, "hyperfine_couplings_MHz": [{"atom": "Hf24", "isotope": "Hf-177", "isotropic": 160.9, "principal_values": [147.5, 148.2, 187.1]}, {"atom": "Hf3", "isotope": "Hf-177", "isotropic": 115.3, "principal_values": [103.8, 104.4, 137.8]}, {"atom": "O107", "isotope": "O-17", "isotropic": -22.2, "principal_values": [-33.9, -16.4, -16.3]}, {"atom": "O79", "isotope": "O-17", "isotropic": -20.4, "principal_values": [-27.7, -17.0, -16.6]}], "localised_orbitals": [{"eV": 2.77, "spin": "up", "filling": 1.0, "share_on_the_near_atoms": 0.45, "largest_shares": {"Hf3": 0.21, "O107": 0.07, "O79": 0.07}}, {"eV": 4.73, "spin": "down", "filling": 0.0, "share_on_the_near_atoms": 0.43, "largest_shares": {"Hf24": 0.18, "Hf3": 0.17, "Hf6": 0.07, "Hf20": 0.06}}], "included_correction_for_periodic_images_eV": 0.15}, {"charge": "+1", "net_spin_moment_mu_B": 0, "atoms": [{"atom": "H226", "bonds_angstrom": {"Hf24": 2.018, "Hf3": 2.041}, "bond_angles_degrees": [150.3], "iao_charge": -0.35}, {"atom": "Hf1", "bonds_angstrom": {"O210": 1.92, "O215": 1.998, "O224": 2.028, "O47": 2.057, "O161": 2.342, "O77": 2.388}, "iao_charge": 1.57, "iao_charge_in_the_clean_stack": 1.58}, {"atom": "O43", "bonds_angstrom": {"Hf19": 2.077, "Hf14": 2.08, "Hf35": 2.197}, "bond_angles_degrees": [92.4, 96.5, 153.9], "iao_charge": -0.79, "iao_charge_in_the_clean_stack": -0.81}, {"atom": "O79", "bonds_angstrom": {"Hf3": 2.027, "Hf35": 2.054, "Hf6": 2.114}, "bond_angles_degrees": [99.9, 113.1, 124.7], "iao_charge": -0.73, "iao_charge_in_the_clean_stack": -0.74}, {"atom": "Hf6", "bonds_angstrom": {"O107": 2.03, "O171": 2.044, "O119": 2.096, "O98": 2.112, "O79": 2.114, "O191": 2.3}, "iao_charge": 1.58, "iao_charge_in_the_clean_stack": 1.6}, {"atom": "O77", "bonds_angstrom": {"Hf23": 1.966, "Hf33": 2.06, "Hf1": 2.388}, "bond_angles_degrees": [87.0, 94.9, 168.9], "iao_charge": -0.75, "iao_charge_in_the_clean_stack": -0.76}], "new_bonds_angstrom": {"Hf1–O77": 2.39, "Hf1–O161": 2.34, "Hf3–H226": 2.04, "Hf6–O79": 2.11, "Hf22–O216": 2.69, "Hf23–O58": 2.52, "Hf24–H226": 2.02}, "broken_bonds_angstrom": {"Hf1–O43": 3.17, "Hf1–O79": 3.72, "Hf6–O77": 3.51}, "largest_move_of_a_host_atom_angstrom": {"within 5 Å": 0.88, "beyond": 0.96}, "localised_orbitals": [{"eV": -0.25, "spin": "both", "filling": 1.0, "share_on_the_near_atoms": 0.68, "largest_shares": {"H226": 0.25, "O107": 0.16, "O106": 0.08, "O195": 0.05}}], "included_correction_for_periodic_images_eV": 0.01, "near_atoms_angstrom": {"H226": [0.07, 0.36, 0.05], "O79": [-1.61, -1.05, -0.81], "Hf3": [-1.46, 0.93, -1.18], "Hf24": [0.98, 0.39, 1.85], "Hf6": [0.25, -2.05, -0.84], "O191": [0.74, -1.71, 1.38], "O107": [1.43, -0.69, -1.78], "O195": [2.53, 0.94, 0.51], "O109": [0.07, 2.33, -1.67], "O162": [-0.94, 0.37, 2.69], "O222": [0.68, 2.35, 1.56], "O114": [-1.89, 2.16, 0.64], "O120": [-0.83, 0.32, -3.05], "Hf20": [1.71, 2.7, -0.35], "Hf38": [1.14, 0.88, -3.27], "Hf33": [3.42, -0.3, -1.31], "O171": [-0.78, -2.85, -2.41], "O210": [-3.59, -0.45, 1.33], "O98": [-0.22, -3.9, 0.05], "Hf35": [-2.73, -2.36, -1.93], "O77": [3.65, -1.88, -0.01], "O119": [1.59, -3.42, -1.68], "O43": [-2.86, -3.55, -0.09], "O215": [4.98, 0.32, 0.02], "Hf23": [3.7, -3.16, 1.49], "O224": [-4.6, -1.71, -1.42], "O161": [4.5, -1.37, 2.38], "Hf1": [-5.08, -1.37, 0.52], "Hf14": [-1.66, -5.05, -0.86], "Hf19": [-3.85, -4.73, 1.3], "O47": [-5.29, -3.29, 1.21]}}, {"charge": "0", "net_spin_moment_mu_B": 1, "atoms": [{"atom": "H226", "bonds_angstrom": {"Hf3": 2.102, "Hf24": 2.118, "Hf6": 2.455}, "bond_angles_degrees": [103.1, 118.7, 137.3], "iao_charge": -0.38}, {"atom": "Hf6", "bonds_angstrom": {"O119": 2.075, "O107": 2.097, "O98": 2.139, "O171": 2.179, "O77": 2.215, "O191": 2.329, "H226": 2.455}, "iao_charge": 1.35, "iao_charge_in_the_clean_stack": 1.6}, {"atom": "Hf34", "bonds_angstrom": {"O119": 2.031, "O50": 2.053, "O98": 2.074, "O193": 2.098, "O180": 2.207, "O69": 2.304, "O86": 2.745}, "iao_charge": 1.38, "iao_charge_in_the_clean_stack": 1.5}], "new_bonds_angstrom": {"Hf3–H226": 2.1, "Hf6–H226": 2.45, "Hf24–H226": 2.12}, "largest_move_of_a_host_atom_angstrom": {"within 5 Å": 0.21, "beyond": 0.11}, "hirshfeld_spins": {"Hf6": 0.41, "Hf34": 0.26}, "hyperfine_couplings_MHz": [{"atom": "Hf6", "isotope": "Hf-177", "isotropic": 17.5, "principal_values": [5.7, 12.6, 34.3]}, {"atom": "O180", "isotope": "O-17", "isotropic": -8.0, "principal_values": [-18.9, -2.7, -2.4]}, {"atom": "Hf34", "isotope": "Hf-177", "isotropic": -3.6, "principal_values": [-16.7, -7.1, 12.9]}, {"atom": "O77", "isotope": "O-17", "isotropic": -4.9, "principal_values": [-12.9, -1.2, -0.6]}], "localised_orbitals": [{"eV": 4.12, "spin": "up", "filling": 1.0, "share_on_the_near_atoms": 0.48, "largest_shares": {"Hf6": 0.34, "Hf34": 0.21, "O119": 0.06, "O180": 0.06}}], "included_correction_for_periodic_images_eV": 0.0}, {"charge": "−1", "net_spin_moment_mu_B": 0, "atoms": [{"atom": "H226", "bonds_angstrom": {"Hf24": 2.047, "Hf3": 2.088, "Hf6": 2.232}, "bond_angles_degrees": [104.2, 105.1, 145.7], "iao_charge": -0.34}, {"atom": "Hf1", "bonds_angstrom": {"O210": 1.961, "O224": 2.007, "O47": 2.037, "O215": 2.045, "O77": 2.101, "O161": 2.604}, "iao_charge": 1.57, "iao_charge_in_the_clean_stack": 1.58}, {"atom": "O43", "bonds_angstrom": {"Hf19": 2.077, "Hf14": 2.084, "Hf35": 2.336}, "bond_angles_degrees": [89.5, 95.3, 159.3], "iao_charge": -0.81, "iao_charge_in_the_clean_stack": -0.81}, {"atom": "O79", "bonds_angstrom": {"Hf3": 2.025, "Hf35": 2.034, "Hf6": 2.155}, "bond_angles_degrees": [100.8, 110.3, 124.8], "iao_charge": -0.73, "iao_charge_in_the_clean_stack": -0.74}, {"atom": "Hf6", "bonds_angstrom": {"O107": 2.044, "O171": 2.124, "O119": 2.131, "O98": 2.133, "O191": 2.143, "O79": 2.155, "H226": 2.232}, "iao_charge": 1.5, "iao_charge_in_the_clean_stack": 1.6}, {"atom": "O77", "bonds_angstrom": {"Hf23": 2.007, "Hf33": 2.02, "Hf1": 2.101}, "bond_angles_degrees": [98.2, 105.6, 125.5], "iao_charge": -0.7, "iao_charge_in_the_clean_stack": -0.76}, {"atom": "Si153", "bonds_angstrom": {"O164": 1.659, "O180": 1.714, "O58": 1.749, "Hf24": 3.019}, "bond_angles_degrees": [88.4, 88.6, 99.6, 106.8, 113.6, 138.9], "iao_charge": 0.98, "iao_charge_in_the_clean_stack": 1.75}, {"atom": "O191", "bonds_angstrom": {"Hf6": 2.143, "Hf24": 2.158, "Hf23": 2.354, "Hf33": 2.444}, "bond_angles_degrees": [95.8, 96.5, 103.6, 109.7, 120.6, 126.2], "iao_charge": -0.81, "iao_charge_in_the_clean_stack": -0.87}], "new_bonds_angstrom": {"Hf1–O77": 2.1, "Hf1–O161": 2.6, "Hf3–H226": 2.09, "Hf6–O79": 2.16, "Hf6–H226": 2.23, "Hf23–O58": 2.58, "Hf23–O191": 2.35, "Hf24–Si153": 3.02, "Hf24–H226": 2.05, "Hf33–O191": 2.44}, "broken_bonds_angstrom": {"Hf1–O43": 2.85, "Hf1–O79": 3.57, "Hf6–O77": 3.87, "Si153–O191": 2.73}, "largest_move_of_a_host_atom_angstrom": {"within 5 Å": 1.81, "beyond": 0.73}, "included_correction_for_periodic_images_eV": 0.02}], "hydrogen's_vibrations_in_r²SCAN": {"charge": "+1", "harmonic_modes_of_its_H_with_all_other_atoms_held_per_cm": [853, 871, 1635], "their_zero_point_energy_eV": {"H": 0.208, "D": 0.147}}, "higher_forms_with_the_passivant": {"charge +3": {"HSE06": [{"eV_higher": 0.11, "net_spin_moment_mu_B": 0, "new_bonds_angstrom": {"Hf1–O77": 2.19, "Hf1–O161": 2.33, "Hf3–O97": 2.54, "Hf6–O79": 2.2, "Hf22–O216": 2.5, "Hf23–O58": 2.44, "O210–H226": 0.99}, "broken_bonds_angstrom": {"Hf1–O43": 3.16, "Hf1–O79": 3.83, "Hf6–O77": 3.62}}], "r²SCAN": [{"eV_higher": 0.13, "net_spin_moment_mu_B": 0, "new_bonds_angstrom": {"Hf1–O77": 2.2, "Hf1–O161": 2.34, "Hf3–O97": 2.54, "Hf6–O79": 2.21, "Hf22–O216": 2.45, "Hf23–O58": 2.44, "O210–H226": 1.0}, "broken_bonds_angstrom": {"Hf1–O43": 3.15, "Hf1–O79": 3.83, "Hf6–O77": 3.6}}, {"eV_higher": 0.51, "net_spin_moment_mu_B": 0, "new_bonds_angstrom": {"Hf1–O77": 2.31, "Hf1–O161": 2.25, "Hf3–O97": 2.7, "Hf6–O79": 2.15, "Hf14–O171": 2.61, "Hf22–O216": 2.52, "Hf23–O58": 2.49}, "broken_bonds_angstrom": {"Hf1–O43": 3.24, "Hf1–O79": 3.94, "Hf6–O77": 3.58, "Hf10–O195": 3.34}}, {"eV_higher": 1.36, "net_spin_moment_mu_B": 0, "new_bonds_angstrom": {"Hf1–O77": 2.48, "Hf1–O161": 2.25, "Hf3–O97": 2.79, "Hf6–O79": 2.16, "Hf22–O216": 2.45, "Hf23–O58": 2.61, "O191–H226": 0.98}, "broken_bonds_angstrom": {"Hf1–O43": 3.29, "Hf1–O79": 3.96, "Hf6–O77": 3.35, "Hf10–O195": 3.33}}]}, "charge +2": {"r²SCAN": [{"eV_higher": 0.08, "net_spin_moment_mu_B": 1, "new_bonds_angstrom": {"Hf1–O77": 2.39, "Hf1–O161": 2.33, "Hf6–O79": 2.29, "Hf22–O216": 2.55, "Hf23–O58": 2.49, "O79–H226": 1.01}, "broken_bonds_angstrom": {"Hf1–O43": 3.18, "Hf1–O79": 3.58, "Hf6–O77": 3.45}}, {"eV_higher": 0.44, "net_spin_moment_mu_B": 1, "new_bonds_angstrom": {"Hf1–O77": 2.37, "Hf1–O161": 2.31, "Hf6–O79": 2.11, "Hf22–O216": 2.54, "Hf23–O58": 2.51}, "broken_bonds_angstrom": {"Hf1–O43": 3.13, "Hf1–O79": 3.75, "Hf6–O77": 3.63}}, {"eV_higher": 0.76, "net_spin_moment_mu_B": 1, "new_bonds_angstrom": {"Hf1–O161": 2.38, "Hf6–O79": 2.18, "Hf22–O216": 2.56, "Hf23–O58": 2.59, "O191–H226": 0.98}, "broken_bonds_angstrom": {"Hf1–O43": 2.92, "Hf1–O79": 3.67}}, {"eV_higher": 0.95, "net_spin_moment_mu_B": 1, "new_bonds_angstrom": {"Hf6–O79": 2.23, "Hf23–O58": 2.72}, "broken_bonds_angstrom": {"Hf1–O79": 3.24}}, {"eV_higher": 1.04, "net_spin_moment_mu_B": 1}, {"eV_higher": 1.23, "net_spin_moment_mu_B": 1, "new_bonds_angstrom": {"Hf3–H226": 2.38, "Hf6–H226": 2.29}}, {"eV_higher": 1.31, "net_spin_moment_mu_B": 1, "new_bonds_angstrom": {"Hf3–O97": 2.69, "Hf3–H226": 2.2, "Hf6–H226": 2.41}}]}, "charge +1": {"HSE06": [{"eV_higher": 0.21, "net_spin_moment_mu_B": 0, "new_bonds_angstrom": {"Hf3–H226": 2.08, "Hf6–O79": 2.26, "Hf6–H226": 2.38, "Hf24–H226": 2.03}, "broken_bonds_angstrom": {"Hf1–O79": 3.09}}], "r²SCAN": [{"eV_higher": 0.18, "net_spin_moment_mu_B": 0, "new_bonds_angstrom": {"Hf3–H226": 2.08, "Hf6–O79": 2.25, "Hf6–H226": 2.36, "Hf24–H226": 2.03}, "broken_bonds_angstrom": {"Hf1–O79": 3.09}}, {"eV_higher": 2.59, "net_spin_moment_mu_B": 0, "new_bonds_angstrom": {"Hf6–O79": 2.22, "O72–H226": 0.97}, "broken_bonds_angstrom": {"Hf1–O79": 3.08}}, {"eV_higher": 2.65, "net_spin_moment_mu_B": 0, "new_bonds_angstrom": {"Hf1–O161": 2.35, "Hf6–O79": 2.32, "Hf23–O58": 2.56, "O79–H226": 1.0}, "broken_bonds_angstrom": {"Hf1–O43": 2.97, "Hf1–O79": 3.48}}, {"eV_higher": 2.7, "net_spin_moment_mu_B": 0, "new_bonds_angstrom": {"Hf1–O77": 2.41, "Hf1–O161": 2.33, "Hf6–O79": 2.26, "Hf23–O58": 2.52, "O79–H226": 1.01}, "broken_bonds_angstrom": {"Hf1–O43": 3.15, "Hf1–O79": 3.52, "Hf6–O77": 3.42}}, {"eV_higher": 2.76, "net_spin_moment_mu_B": 0, "new_bonds_angstrom": {"Hf6–O79": 2.22, "Hf23–O58": 2.73, "O210–H226": 0.97}, "broken_bonds_angstrom": {"Hf1–O79": 3.16, "Hf17–O78": 2.85}}, {"eV_higher": 3.09, "net_spin_moment_mu_B": 0, "new_bonds_angstrom": {"Hf6–O79": 2.19, "O191–H226": 0.97}, "broken_bonds_angstrom": {"Hf1–O79": 3.14}}]}, "charge −1": {"HSE06": [{"eV_higher": 0.13, "net_spin_moment_mu_B": 0, "new_bonds_angstrom": {"Hf3–O210": 2.21, "Hf3–H226": 2.1, "Hf6–O79": 1.97, "Hf14–O171": 2.52, "Hf24–H226": 2.04}, "broken_bonds_angstrom": {"Hf1–O79": 3.29, "Hf3–O109": 2.91}}], "r²SCAN": [{"eV_higher": 0.17, "net_spin_moment_mu_B": 0, "new_bonds_angstrom": {"Hf3–O210": 2.22, "Hf3–H226": 2.09, "Hf6–O79": 1.97, "Hf14–O171": 2.6, "Hf24–H226": 2.03}, "broken_bonds_angstrom": {"Hf1–O79": 3.29, "Hf3–O109": 2.89}}, {"eV_higher": 0.48, "net_spin_moment_mu_B": 0, "new_bonds_angstrom": {"Hf3–O97": 2.36, "Hf6–H226": 2.1, "Hf24–H226": 2.05, "Hf35–O120": 2.64}, "broken_bonds_angstrom": {"Hf35–O43": 3.0}}, {"eV_higher": 0.71, "net_spin_moment_mu_B": 0, "new_bonds_angstrom": {"Hf3–H226": 2.12, "Hf24–H226": 2.12}}]}}, "run_times": ["r²SCAN relaxation in our DFT code, 78 runs (224 to 226 atoms): 93 to 1,513 s each on 16 vCPUs (AMD EPYC, AMD EPYC 9755, Intel Xeon, Intel Xeon 6975P-C).", "search of the defect's forms with the learned potential PET-MAD, 6 runs (224 to 226 atoms): 153 to 421 s each on 16 vCPUs (AMD EPYC, Intel Xeon).", "r²SCAN single point with a search for lower states in our DFT code, 12 runs (224 to 225 atoms): 203 to 611 s each on 16 vCPUs (AMD EPYC, AMD EPYC 9755, Intel Xeon).", "r²SCAN rough single points on the proposed forms in our DFT code, 13 runs (224 to 226 atoms): 99 to 196 s each on 16 vCPUs (AMD EPYC, Intel Xeon).", "relaxations with a learned potential, and not DFT, 23 runs (224 to 226 atoms): 7 to 22 s each on one shared H100.", "HSE06 relaxation in our DFT code, 11 runs (225 to 226 atoms): 474 to 2,261 s each on 16 vCPUs (AMD EPYC, Intel Xeon).", "HSE06 single point with a search for lower states in our DFT code, 4 runs (224 to 225 atoms): 45 to 57 s each on one H200.", "HSE06 relaxation in our DFT code, 5 runs (224 atoms): 17 to 53 s each on one H200.", "HISS single point with a search for lower states in our DFT code, 4 runs (224 to 225 atoms): 59 to 75 s each on one H200.", "TASK single point with a search for lower states in our DFT code, 9 runs (224 to 225 atoms): 191 to 568 s each on 16 vCPUs (AMD EPYC).", "HSE06 relaxation in our DFT code, 3 runs (225 to 226 atoms): 940 to 1,820 s each on 32 vCPUs (AMD EPYC, Intel Xeon).", "HSE06 single point with a search for lower states in our DFT code, 5 runs (225 atoms): 939 to 1,439 s each on 32 vCPUs (AMD EPYC).", "HISS single point with a search for lower states in our DFT code, 5 runs (225 atoms): 929 to 4,210 s each on 32 vCPUs (AMD EPYC, Intel Xeon).", "r²SCAN displacements of hydrogen in our DFT code (225 atoms): 257 s on 16 vCPUs (Intel Xeon 6975P-C).", "r²SCAN relaxation in our DFT code, 5 runs (226 atoms): 16 to 39 s each on one H100.", "r²SCAN relaxation in our DFT code, 7 runs (226 atoms): 13 to 29 s each on one H200.", "r²SCAN single point with a search for lower states in our DFT code, 3 runs (226 atoms): 14 to 15 s each on one H200.", "HSE06 relaxation in our DFT code (226 atoms): 69 s on one H100.", "HSE06 single point with a search for lower states in our DFT code, 3 runs (226 atoms): 45 to 49 s each on one H100."]}